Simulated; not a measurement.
{"formula": "Ge2Se3", "space_group": "R-3m", "property": "lattice thermal conductivity", "of": {"temperature_K": 600}, "method": {"name": "the phonons' Boltzmann equation with three-phonon, four-phonon and isotope scattering but none by electrons, and wave-like tunnelling between branches, on forces from r²SCAN+rVV10", "program": "The DFT code, phono3py 4.13 and FourPhonon 1.3, with our own scripts for the force constants", "known_error": "In our test on six metals, against the lattice's part in published calculations that have the electrons' scattering, three came within 15% and three were about 2 to 4 times too high, and four carbides and nitrides that we checked for their high values were 4 to 9 times too high."}, "notes": ["The conductivity is a mean over directions, for the perfect lattice as it is at 0 K, whether or not that survives to this temperature.", "The force constants were fitted to the forces in 114 randomly displaced supercells, without the long-range forces of Born charges, which need a gap.", "The strongest bonds set the cubic forces' share, which says little of a loosely held atom.", "The carriers' medians are weighted by the heat that each mode carries, and that of the free path needn't be the product of the other two. These medians follow whichever modes still carry the heat, so more scattering can raise them.", "Branches are counted from the lowest at each wavevector.", "The phonons' mesh has 2,601 wavevectors, and a listed mode's share of the heat is that of all its equivalent wavevectors together. The modes nearest Γ also stand for the longer waves that the mesh misses, so their shares, and those of the lowest frequencies, depend on the mesh.", "Tunnelling between branches is in the conductivity, and is left out of the shares of the heat and of the medians.", "The grains' walls are taken to scatter every phonon.", "An element's sites are numbered in the order in which the structure lists them.", "The heat capacity and the diffusivity too are the vibrations' alone.", "The supercells' electrons are smeared by 0.2 eV, which weakens any anomaly that comes from the Fermi surface.", "Wavevectors q are in the reciprocal axes of the conventional cell."], "caution": "Some of these results are doubtful; see the notes after them.", "structure": {"cell": {"a": 3.715, "c": 27.766}, "sites": [["Ge", "6c", 0, 0, 0.3951], ["Se", "3a", 0, 0, 0], ["Se", "6c", 0, 0, 0.2208]], "relaxed_in": "r²SCAN+rVV10", "starting_structure": "a calculated one from the Alexandria database"}, "values": {"conductivity_W_per_m_K": 1.5, "conductivity_by_axis_W_per_m_K": {"a": 2.0, "b": 2.0, "c": null}, "isotopically_pure_conductivity_W_per_m_K": 1.5, "conductivity_in_100_nm_grains_W_per_m_K": 1.3, "frequency_below_which_heat_is_carried_in_100_nm_grains_cm-1": {"50%": 61, "90%": 118}, "percent_of_heat_by_the_lowest_three_branches_in_100_nm_grains": 66, "lattice_thermal_diffusivity_mm2_per_s": 0.79, "isochoric_heat_capacity_MJ_per_m3_K": 1.85, "heat_carriers": {"median_free_path_nm": 4.5, "median_speed_km_per_s": 2.1, "median_lifetime_ps": 2.2, "percent_of_heat_capacity_that_carries_half_the_heat": 3.1}, "frequency_below_which_heat_is_carried_cm-1": {"50%": 52, "90%": 113}, "percent_of_heat_by_frequency_cm-1": {"0 to 20": 12, "20 to 40": 23, "40 to 60": 20, "60 to 80": 13, "80 to 100": 15, "100 to 120": 8, "120 to 140": 2, "140 to 160": 2, "160 to 180": 2, "over 180": 3}, "percent_of_heat_by_branch": {"1": 15, "2": 24, "3": 30, "4": 7, "5": 7, "6": 8, "7 to 15": 9}, "modes_that_carry_the_most_heat": [{"branch": 3, "at": "q = (1/17, 0, 0)", "equivalent_wavevectors": 6, "frequency_cm-1": 25, "speed_km_per_s": 4.1, "lifetime_ps": 13, "percent_of_heat": 3.1}, {"branch": 3, "at": "q = (1/17, 0, 1/3)", "equivalent_wavevectors": 6, "frequency_cm-1": 25, "speed_km_per_s": 3.9, "lifetime_ps": 18, "percent_of_heat": 3.1}, {"branch": 3, "at": "q = (0, 0, 1/3)", "equivalent_wavevectors": 2, "frequency_cm-1": 11, "speed_km_per_s": 2.7, "lifetime_ps": 140, "percent_of_heat": 3.0}, {"branch": 2, "at": "q = (0, 1/17, 1/3)", "equivalent_wavevectors": 6, "frequency_cm-1": 13, "speed_km_per_s": 2.2, "lifetime_ps": 32, "percent_of_heat": 1.8}, {"branch": 2, "at": "q = (1/17, 0, 0)", "equivalent_wavevectors": 6, "frequency_cm-1": 14, "speed_km_per_s": 2.3, "lifetime_ps": 20, "percent_of_heat": 1.6}, {"branch": 3, "at": "q = (0, 1/17, 1/3)", "equivalent_wavevectors": 6, "frequency_cm-1": 28, "speed_km_per_s": 4.0, "lifetime_ps": 8.1, "percent_of_heat": 1.5}, {"branch": 3, "at": "q = (1/17, 1/17, 1/3)", "equivalent_wavevectors": 12, "frequency_cm-1": 44, "speed_km_per_s": 3.7, "lifetime_ps": 5.4, "percent_of_heat": 1.4}, {"branch": 3, "at": "q = (1/17, 0, 2/3)", "equivalent_wavevectors": 6, "frequency_cm-1": 28, "speed_km_per_s": 3.1, "lifetime_ps": 12, "percent_of_heat": 1.1}], "heat_capacity_weighted_anharmonic_linewidth_percent_of_frequency": 5.9, "cubic_forces_at_classical_thermal_displacements_percent_of_harmonic": 29, "four_phonon_percent_of_heat_carrying_phonons_scattering": 11, "tunnelling_percent_of_conductivity": 12}, "ground_state": {"method": "r²SCAN+rVV10", "program": "dft", "energy_above_hull_meV_per_atom": 75, "magnetic_order": "none"}, "notes_on_the_results": {"notes": ["The lowest value by direction isn't settled, since much of it is tunnelling between modes, which this method overestimates across weakly bound layers or chains. So only the highest counts as a value.", "In r²SCAN+rVV10 the crystal has no gap, or one of under 0.1 eV. Heat that electrons carry, which is most of a good metal's, is left out, and so is their scattering of phonons. In our test, InAs, InSb and black phosphorus, whose calculated gaps are under 0.1 eV, came within 13% of their measured conductivities. Cu, TiC and θ-TaN came within 15% of the lattice's part in published calculations that have that scattering, but W was 4 times as high. Al was about 2 to 3.5 times as high as published even without it. TiN, HfN, TaC and NbC, which were checked for their high values, were 4 to 9 times as high as published lattice parts.", "The conductivity would be 14% higher without four-phonon scattering, and 6% lower in the relaxation-time approximation.", "Our own correction for the longest sound waves, which phono3py's mesh samples poorly, gives 6% of the conductivity.", "Tunnelling isn't calculated again for the mean values without four-phonon scattering, with one isotope of each element and in grains, but is held at 0.17 W/(m K).", "By the fitted force constants, the lowest optical mode at Γ is 46 cm⁻¹, moving the atoms mostly perpendicular to c, with 52% of its kinetic energy on Se (52% on Se2) and 48% on Ge; and the lowest mode of the waves that double the cell, at q = (0, 0, 3/2), is 18 cm⁻¹, moving the atoms mostly perpendicular to c, with 60% of its kinetic energy on Se (39% on Se2 and 21% on Se1) and 40% on Ge. Under 40 cm⁻¹ the fit can be off by tens of cm⁻¹, and can hide a weak instability.", "At 600 K its phonons are strongly damped. Heat then also shifts their frequencies, which is left out, and can change the value by a third or more.", "A separate calculation of its harmonic spectrum, by frozen waves, found no imaginary mode at its own wavevectors."]}, "run_times": {"this_property": ["Drawing of randomly displaced supercells: 1 s on 4 vCPUs (AMD EPYC).", "r²SCAN+rVV10 single point, 118 runs: from 12 s (20 atoms, 48 k-points) to 64 s (30 atoms, 80 k-points) on 16 vCPUs (AMD EPYC), summing to 48 min.", "phono3py and FourPhonon, phonon Boltzmann transport with three-phonon scattering and randomly sampled four-phonon processes, after a fit of force constants to given forces (5 atoms, 2,601 three-phonon q-points): 3.6 min on 16 vCPUs (Intel Xeon).", "Together these used 14 vCPU-hours."]}}